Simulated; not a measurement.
{"formula": "SrRh2O4", "space_group": "Pmmn", "property": "surface energy and band edges", "of": {"face": "(0 1 1)", "terminations": ["half a plane of O, with Sr at 0.23 Å, 2 O at 0.88 Å and 4 Rh at 1.26 Å beneath it as cut", "half a plane of O, with Sr at 0.73 Å beneath it as cut"]}, "method": {"name": "r²SCAN on a slab, with HSE06 for the band edges that are marked so", "program": "dft", "known_error": "In our tests on ten faces, ionisation energies were on average 0.4 eV off in HSE06 and 0.8 in r²SCAN, and up to 1.1 and 1.7 too low (MgO), and seven faces' affinities 0.3 and 0.4 eV off on average, and up to 0.9 and 1.2; the surface energy is untested."}, "notes": ["The band edges are the crystal's own, and leave out the face's states in the gap, which either side may hold.", "The cut leaves half of one plane on each side, and a face that ends in a whole plane can have very different values.", "The cut breaks 10.3 Rh–O (2.04 to 2.08 Å) and 7.8 Sr–O (2.43 to 2.57 Å) bonds per nm², for the two new faces together.", "The slab's two sides differ, so its energy and stress are their means, and any pair of numbers is in the order of the terminations.", "The slab is bare and stoichiometric. A learned potential (PET-OMat) chose its cut and starting positions, from which r²SCAN relaxed it, with its middle held. A reconstruction may have been missed.", "The remaining notes are on the crystal's structure and ground state.", "In our tests on compounds of Rh, Ir, Pd, Pt or Au with oxygen or a halogen, the gap in r²SCAN was typically 30 to 50% narrower than HSE06's, which may itself be too wide."], "caution": "Some of these results are doubtful; see the notes after them.", "values": {"mean_surface_energy_J_per_m2": 1.45, "ionisation_energy_eV": [4.11, 4.55], "electron_affinity_eV": [2.41, 2.84], "ionisation_energy_hse06_eV": [5.01, 5.47], "electron_affinity_hse06_eV": [1.83, 2.28], "filled_surface_states_above_valence_top_eV": 0.64, "empty_surface_states_below_conduction_bottom_eV": 0.64, "mean_tensile_surface_stress_averaged_over_directions_N_per_m": 1.2, "outer_atoms_move_out_from_slab_middle_A": [{"O": -0.14}, {"O": -0.04}]}, "structure": {"origin_choice": 2, "cell": {"a": 6.176, "b": 11.326, "c": 5.357}, "sites": [["Sr", "2a", 0.25, 0.25, 0.1433], ["Sr", "2b", 0.25, 0.75, 0.463], ["Rh", "4c", 0, 0, 0], ["Rh", "4e", 0.25, 0.0055, 0.502], ["O", "4e", 0.25, 0.0923, 0.8355], ["O", "4e", 0.25, 0.5861, 0.1706], ["O", "8g", 0.0039, 0.5939, 0.6658]], "relaxed_in": "r²SCAN", "starting_structure": "a calculated one from the Materials Project", "slab": {"atoms": 140, "thickness_A": 24.2, "surface_cell": {"a": 6.18, "b": 12.53, "gamma": 90.0}}}, "ground_state": {"method": "r²SCAN", "program": "dft", "energy_above_hull_meV_per_atom": 5, "magnetic_order": "none"}, "notes_on_the_results": {"notes": ["Those differ slightly, which adds to the error of any difference between the runs, and can by itself fail a check.", "The slab has a gap of at most 0.5 eV, because its faces have states of their own or charge passes between them. Moments or a larger reconstruction could widen the gap and lower the energy.", "Another cut of this face gives 1.54 J/m².", "The remaining notes are on the crystal's structure and ground state.", "The crystal lies 5 meV per atom above another structure of this formula, one built by analogy with a form of CaRh₂O₄, in space group Pnma."]}, "run_times": {"this_property": ["The learned potential PET-OMat, first guess at the structure, which DFT may not use (28 atoms): 8 s on 4 vCPUs (Intel Xeon).", "The learned potential PET-OMat, screening and relaxations of candidate slabs, 4 runs: from 2.0 min (at most 128 atoms, 1 face) to 8.4 min (at most 128 atoms, 13 faces) on 16 vCPUs (AMD EPYC), summing to 15 min.", "r²SCAN relaxation in a fixed cell, 14 runs (cell with vacuum): from 36 s (56 atoms, 6 k-points, 6 steps) to 8.1 min (140 atoms, 8 k-points, 6 steps) on 16 vCPUs (Intel Xeon), summing to 49 min.", "r²SCAN single point, 2 runs (56 atoms, cell with vacuum): 96 s (8 k-points) and 11 min (55 k-points) on 16 vCPUs (Intel Xeon).", "r²SCAN single point (112 atoms, 55 k-points, cell with vacuum): 27 min on 32 vCPUs (Intel Xeon).", "r²SCAN single point, 17 runs: from 23 s (56 atoms, 8 k-points, cell with vacuum) to 15 min (140 atoms, 45 k-points, cell with vacuum) on 16 vCPUs, summing to 54 min.", "r²SCAN single point (28 atoms, 40 k-points): 26 s on 4 vCPUs (Intel Xeon).", "r²SCAN single point with band energies (112 atoms, 55 k-points, bands at 22 k-points, cell with vacuum): 41 min on 32 vCPUs (Intel Xeon).", "HSE06 single point with band energies (28 atoms, 24 k-points, bands at 5 k-points): 77 s on 16 vCPUs (Intel Xeon).", "r²SCAN single point with band energies, 2 runs (28 atoms, 24 k-points, bands at 1 k-point): 21 to 23 s each on 4 vCPUs (Intel Xeon).", "r²SCAN single point with band energies, 4 runs (bands at 14 k-points, cell with vacuum): from 5.0 min (84 atoms, 45 k-points) to 20 min (140 atoms, 45 k-points) on 16 vCPUs (Intel Xeon), summing to 40 min.", "HSE06 single point (56 atoms, 8 k-points, cell with vacuum): 1.7 h on 16 vCPUs (Intel Xeon).", "HSE06 single point, 4 runs (cell with vacuum): from 7.1 min (56 atoms, 8 k-points) to 25 min (84 atoms, 8 k-points) on 16 vCPUs (Intel Xeon), summing to 48 min.", "Together these used 123 vCPU-hours.", "These runs were for 5 cuts of its faces together."]}}